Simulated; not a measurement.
{"formula": "AmSb", "space_group": "Fm-3m", "property": "magnetic ground state among collinear orders", "method": {"name": "r²SCAN+rVV10", "program": "dft", "known_error": "On compounds of Ce, Yb and the actinides in our tests, it told rightly whether a magnet has a net moment or is an antiferromagnet in 29 of 41, and gave moments to 30 of 43 that have no magnetic order."}, "notes": ["The moments are spins alone, and a site's is that within a sphere whose radius is about 0.4 of its atom's shortest bond.", "The values with spin–orbit coupling rest on a further run, with no atom moved and the spins started along c. All the others leave it out.", "Nearly all the compounds of Am from which the hull is built are copies of like elements' compounds, so a missing competing phase is likelier than usual.", "A partly filled 5f shell has several states in r²SCAN, and a calculation can end in one that is up to 0.1 eV per atom above the lowest, with another gap and another ranking of the magnetic orders. In our tests, r²SCAN's volumes for metals with moments on americium ran from 4 to 15% too large. In our tests against measurement, r²SCAN bound trivalent americium too weakly, by about 0.8 eV for each Am atom, and tetravalent by 0.4. So it can make americium divalent where it really isn't.", "The moments on americium are the spins alone, without the orbital moment. In trivalent americium, the usual kind, the orbital moment cancels the spin, so americium may really have no moment.", "The fillings of the 5f orbitals in these states weren't compared, so some of the difference between them may not be a coupling of the spins.", "DFT can miss strong correlation in the 5f bands of americium, so the real states at the Fermi level may be quite different.", "r²SCAN+rVV10 can give a metal moments that are too large, or that the real one lacks, and can choose the wrong order."], "caution": "Some of these results are doubtful; see the notes after them.", "structure": {"cell": {"a": 6.341}, "sites": [["Am", "4a", 0, 0, 0], ["Sb", "4b", 0.5, 0.5, 0.5]], "relaxed_in": "r²SCAN+rVV10", "starting_structure": "a measured one from the Crystallography Open Database"}, "values": {"magnetic_order": "antiferromagnetic", "kind_of_order_is_decided_in_this_method": true, "net_moment_μB_per_formula_unit": 0.0, "site_moments_μB": {"Am": [6.37, -6.37]}, "with_spin_orbit": {"sizes_of_spin_moments_μB": {"Am": 6.12}}, "without_it_on_the_same_k_points": {"sizes_of_spin_moments_μB": {"Am": 6.37}}, "list_of_orders": [{"order": "the ground state's order (spins opposed in half of the Am–Am pairs at 4.48 Å and all at 6.34 Å)", "energy_meV_per_magnetic_atom": -41}, {"order": "spins opposed in 2/3 of the Am–Am pairs at 4.48 Å and 1/3 at 6.34 Å", "energy_meV_per_magnetic_atom": -13.0}, {"order": "parallel spins", "energy_meV_per_magnetic_atom": 0}, {"order": "spins opposed in 2/3 of the Am–Am pairs at 4.48 Å and none at 6.34 Å", "energy_meV_per_magnetic_atom": 26}]}, "ground_state": {"method": "r²SCAN+rVV10", "program": "dft", "energy_above_hull_meV_per_atom": 42}, "notes_on_the_results": {"notes": ["By their coarse meshes of k-points, the list's energies can be several meV off.", "Spins are opposed in half of the Am–Am pairs at 4.48 Å and in all at 6.34 Å. The spins form alternating (111) layers, 3.7 Å apart.", "This is the lowest state found from four collinear starts. The list's distances and energies, per Am, are from rougher runs with fewer k-points, on the structure relaxed from parallel spins. With the two compared states relaxed and with the full k-points, this state lies 43 meV per Am below parallel spins.", "In its magnetic order, a distortion strains the crystal by up to 1.1%, which is averaged out in the structure that is given.", "Spin–orbit coupling takes the ground state's density of states at the Fermi level from 1.18 to 1.74 per eV per atom. So large a change may come from a sharp peak, and is then unreliable."]}}